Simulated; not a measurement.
{"material": "ReO₃ on α-Ga₂O₃(0001)", "family": "contacts to zinc oxide and gallium oxide", "design": {"semiconductor": "alpha-Ga2O3", "face": "(0001)", "contact": "ReO3"}, "name": "ReO₃ on α-Ga₂O₃(0001)", "semiconductor": "alpha-Ga2O3", "semiconductor_face": "(0001)", "contact": "ReO3", "contact_structure": "relaxed from COD 1010031", "contact_space_group": "Pm-3m", "spin": "none, so any magnetic order is left out", "terminating_element": null, "segregated_element": null, "method": "Periodic cells of alternating semiconductor and contact, each with two interfaces and its own orientation of the contact, which takes the strain. The learned potential PET-MAD chose each cell's endings and arrangement. Our DFT code then relaxed all but the semiconductor's middle in r²SCAN (PAW, 480 eV). A barrier joins r²SCAN's Fermi level to the bulk's HSE06 band edges through the electrostatic potential in that middle, with spin–orbit coupling in the valence edge. It and the interface energy are means of the cell's two interfaces. The interface energy is against the bulk semiconductor and the strained contact, whose strain energy is the learned potential's, at the chemical potentials given, which are in the middle of any range that is left free, and against the pure element for any added atoms. That with no reservoir has each cell at the potentials that favour it least, of those that the two crystals allow. A relaxation has settled once its forces are under 0.12 eV/Å and the next step promises under 0.03 eV, or once they are under 0.35 eV/Å and two steps have gained under 0.03 eV.", "check_against_measurements": {"summary": "This method failed its comparison with measurements on such contacts. Against published electron barriers of 28 contacts on ZnO and β-Ga₂O₃, it was 0.57 eV off (root mean square), and 0.28 eV too low on average. The difference between two contacts was 0.75 eV off, which is worse than the 0.25 eV of predicting none, as it makes barriers vary with the metal far more than measured ones do. Compounds and interface energies are unchecked. That comparison came before the search was made to favour stoichiometric faces, and a rerun of most of its cases was still worse than predicting none. The calculated gaps of ZnO and β-Ga₂O₃ are only 2.50 and 4.19 eV, against a measured 3.35 (as quoted in Allen's thesis, University of Canterbury, 2008) and 4.88 (as quoted by Mock et al., Physical Review B 96, 245205, 2017), so hole barriers are probably too low. So these values are this method's, and aren't known to be a real contact's.", "properties": {}}, "notes": ["every interface is clean and at 0 K; the search lets the outer 3 to 4 Å of each crystal mix, which for a reactive metal can take up most or all of the contact, as that may be only 11 Å thick", "the search is short and can miss the lowest arrangement, and the barriers have no image lowering or band bending", "the k-mesh is shifted to leave out the zone's centre, so states at a band's very edge aren't sampled; a negative barrier means that the Fermi level lies in the band, and its size is rough", "VASP supplied the band edges' small steps from the k-mesh to the true extrema, and the spin–orbit shift"], "caution": "Some of these results are doubtful; see the notes after them.", "electron_barrier_eV": 1.78, "hole_barrier_eV": 2.84, "hse06_band_gap_eV": 4.62, "interface_energy_J_per_m2": 0.09, "interface_energy_with_no_reservoir_J_per_m2": 0.09, "values_are": "means over the cells", "cells_without_a_result": 0, "barrier_standard_error_eV": 0.19, "barrier_standard_error_is": "from the 0.27 eV by which such a contact's cells usually scatter", "chemical_potentials_against_the_elements_eV": {"Ga": -3.41, "O": -1.18, "Re": -3.53}, "cells": [{"contact_face": "(111)", "contact_strains_percent": [-5.9, -5.9], "area_angstrom2": 43.0, "formula": "Ga44O96Re10", "electron_barrier_eV": 1.79, "hole_barrier_eV": 2.83, "interface_energy_J_per_m2": -0.01, "k_mesh": [6, 4, 1], "largest_force_eV_per_angstrom": 0.096, "relaxation_settled": true, "thickest_mixed_layer_angstrom": 0.0, "contact_atoms": 46, "contact_atoms_over_3.6_angstrom_from_the_semiconductors": 30, "structure_from_the_learned_potential": {"lattice_angstrom": [[4.984, 0.0, 0.0], [0.0, 8.633, 0.0], [0.0, 0.007, 35.606]], "species": ["O", "O", "O", "O", "O", "O", "Re", "Re", "O", "O", "O", "O", "O", "O", "Ga", "Ga", "Ga", "Ga", "O", "O", "O", "O", "O", "O", "Ga", "Ga", "Ga", "Ga", "O", "O", "O", "O", "O", "O", "Ga", "Ga", "Ga", "Ga", "O", "O", "O", "O", "O", "O", "Ga", "Ga", "Ga", "Ga", "O", "O", "O", "O", "O", "O", "Ga", "Ga", "Ga", "Ga", "O", "O", "O", "O", "O", "O", "Ga", "Ga", "Ga", "Ga", "O", "O", "O", "O", "O", "O", "Ga", "Ga", "Ga", "Ga", "O", "O", "O", "O", "O", "O", "Ga", "Ga", "Ga", "Ga", "O", "O", "O", "O", "O", "O", "Ga", "Ga", "Ga", "Ga", "O", "O", "O", "O", "O", "O", "Ga", "Ga", "Ga", "Ga", "O", "O", "O", "O", "O", "O", "Ga", "Ga", "Ga", "Ga", "O", "O", "O", "O", "O", "O", "Re", "Re", "O", "O", "O", "O", "O", "O", "Re", "Re", "O", "O", "O", "O", "O", "O", "Re", "Re", "O", "O", "O", "O", "O", "O", "Re", "Re"], "cartesian_positions_angstrom": [[3.956, 4.016, -13.354], [1.464, 8.333, -13.354], [4.512, 1.413, -13.355], [1.503, 3.198, -13.355], [2.02, 5.729, -13.355], [3.995, 7.515, -13.355], [2.494, 4.314, -12.242], [0.002, 8.631, -12.242], [0.81, 7.272, -11.148], [3.302, 2.956, -11.148], [0.774, 1.38, -11.148], [3.266, 5.696, -11.148], [3.406, 8.611, -11.146], [0.914, 4.294, -11.147], [4.984, 5.753, -10.267], [2.492, 1.437, -10.267], [4.985, 2.875, -9.918], [2.493, 7.192, -9.918], [1.531, 5.792, -8.972], [4.187, 7.059, -8.97], [4.254, 4.41, -8.97], [1.763, 0.093, -8.97], [1.694, 2.742, -8.969], [4.023, 1.474, -8.972], [4.985, 8.631, -8.163], [2.492, 4.315, -8.163], [4.984, 5.755, -7.499], [2.492, 1.438, -7.499], [3.248, 3.012, -6.732], [0.986, 4.314, -6.732], [0.756, 7.327, -6.732], [3.478, -0.002, -6.733], [0.753, 1.306, -6.732], [3.245, 5.622, -6.732], [0.0, 2.877, -5.9], [2.493, 7.194, -5.9], [4.984, -0.0, -5.302], [2.492, 4.316, -5.302], [1.739, 8.506, -4.491], [4.225, 1.569, -4.491], [1.514, 2.874, -4.491], [4.231, 4.189, -4.491], [1.733, 5.886, -4.491], [4.006, 7.191, -4.491], [2.492, 1.439, -3.657], [0.0, 5.755, -3.657], [0.0, 2.878, -3.064], [2.492, 7.194, -3.064], [0.757, 4.445, -2.24], [3.249, 2.75, -2.24], [0.979, 1.439, -2.24], [3.249, 0.128, -2.24], [0.757, 7.066, -2.24], [3.471, 5.755, -2.24], [2.492, 4.316, -1.417], [0.0, 0.0, -1.417], [2.492, 1.439, -0.823], [0.0, 5.755, -0.823], [4.228, 1.311, 0.0], [1.736, 3.006, 0.0], [4.005, 4.316, 0.0], [1.736, 5.627, 0.0], [4.228, 7.322, 0.0], [1.513, 8.633, 0.0], [0.0, 2.878, 0.823], [2.492, 7.194, 0.823], [2.492, 4.316, 1.417], [4.984, 8.633, 1.417], [3.249, 5.884, 2.24], [0.757, 4.188, 2.24], [3.471, 2.878, 2.24], [0.757, 1.567, 2.24], [3.249, 8.505, 2.24], [0.979, 7.194, 2.24], [0.0, 5.755, 3.064], [2.492, 1.439, 3.064], [0.0, 2.878, 3.657], [2.492, 7.194, 3.657], [1.735, 2.748, 4.487], [4.229, 4.445, 4.488], [1.514, 5.757, 4.487], [4.227, 7.065, 4.487], [1.737, 0.128, 4.488], [4.006, 1.44, 4.487], [2.492, 4.317, 5.304], [4.984, 8.633, 5.304], [-0.0, 5.756, 5.896], [2.492, 1.44, 5.896], [3.247, 3.005, 6.733], [0.755, 7.321, 6.733], [0.76, 1.31, 6.735], [3.252, 5.626, 6.735], [0.979, 4.321, 6.734], [3.472, 8.638, 6.734], [2.493, 7.195, 7.544], [0.0, 2.879, 7.544], [4.984, 0.001, 8.142], [2.492, 4.318, 8.142], [3.999, 7.197, 8.976], [1.738, 8.498, 8.976], [1.507, 2.88, 8.976], [4.23, 4.182, 8.976], [4.233, 1.574, 8.976], [1.74, 5.891, 8.976], [2.492, 1.439, 9.741], [4.984, 5.756, 9.741], [2.492, 7.196, 10.405], [0.0, 2.879, 10.405], [0.964, 1.401, 11.213], [3.292, 0.134, 11.214], [0.8, 4.451, 11.214], [3.456, 5.718, 11.214], [0.733, 7.102, 11.215], [3.225, 2.786, 11.215], [0.001, 0.002, 12.16], [2.493, 4.319, 12.16], [2.495, 1.441, 12.509], [0.002, 5.757, 12.509], [4.073, 7.216, 13.389], [1.581, 2.899, 13.39], [1.687, 8.555, 13.391], [1.721, 5.816, 13.392], [4.178, 4.239, 13.392], [4.214, 1.499, 13.392], [2.494, 7.198, 14.485], [0.002, 2.882, 14.485], [3.485, 8.314, 15.597], [0.993, 3.998, 15.598], [0.474, 1.466, 15.599], [1.035, 7.498, 15.6], [3.527, 3.181, 15.601], [2.966, 5.782, 15.6], [2.494, 4.32, 16.703], [0.002, 0.004, 16.703], [3.954, 4.668, 17.814], [1.462, 0.351, 17.814], [2.06, 2.882, 17.813], [4.552, 7.198, 17.813], [1.463, 5.416, 17.811], [3.955, 1.1, 17.811], [0.003, 5.761, 18.926], [2.495, 1.444, 18.926], [1.032, 6.853, 20.037], [3.524, 2.536, 20.037], [5.417, 4.321, 20.038], [2.925, 0.005, 20.038], [3.526, 6.107, 20.038], [1.034, 1.79, 20.038], [2.494, 7.198, 21.148], [0.002, 2.882, 21.148]]}, "structure_relaxed_in_r2scan": {"lattice_angstrom": [[4.984, 0.0, 0.0], [0.0, 8.633, 0.0], [0.0, -0.001, 35.516]], "species": ["O", "O", "O", "O", "O", "O", "Re", "Re", "O", "O", "O", "O", "O", "O", "Ga", "Ga", "Ga", "Ga", "O", "O", "O", "O", "O", "O", "Ga", "Ga", "Ga", "Ga", "O", "O", "O", "O", "O", "O", "Ga", "Ga", "Ga", "Ga", "O", "O", "O", "O", "O", "O", "Ga", "Ga", "Ga", "Ga", "O", "O", "O", "O", "O", "O", "Ga", "Ga", "Ga", "Ga", "O", "O", "O", "O", "O", "O", "Ga", "Ga", "Ga", "Ga", "O", "O", "O", "O", "O", "O", "Ga", "Ga", "Ga", "Ga", "O", "O", "O", "O", "O", "O", "Ga", "Ga", "Ga", "Ga", "O", "O", "O", "O", "O", "O", "Ga", "Ga", "Ga", "Ga", "O", "O", "O", "O", "O", "O", "Ga", "Ga", "Ga", "Ga", "O", "O", "O", "O", "O", "O", "Ga", "Ga", "Ga", "Ga", "O", "O", "O", "O", "O", "O", "Re", "Re", "O", "O", "O", "O", "O", "O", "Re", "Re", "O", "O", "O", "O", "O", "O", "Re", "Re", "O", "O", "O", "O", "O", "O", "Re", "Re"], "cartesian_positions_angstrom": [[3.963, 4.031, -13.321], [1.471, 8.347, -13.321], [4.494, 1.416, -13.32], [1.512, 3.182, -13.322], [2.002, 5.732, -13.32], [4.004, 7.499, -13.322], [2.493, 4.317, -12.227], [0.001, 8.634, -12.227], [0.814, 7.276, -11.112], [3.307, 2.959, -11.112], [0.771, 1.38, -11.114], [3.263, 5.697, -11.114], [3.404, 8.605, -11.114], [0.913, 4.289, -11.113], [4.986, 5.755, -10.26], [2.494, 1.438, -10.26], [4.985, 2.877, -9.92], [2.493, 7.193, -9.92], [1.531, 5.796, -8.948], [4.184, 7.057, -8.946], [4.258, 4.409, -8.947], [1.765, 0.093, -8.947], [1.692, 2.74, -8.946], [4.023, 1.481, -8.947], [4.985, 8.632, -8.167], [2.493, 4.315, -8.166], [4.985, 5.755, -7.502], [2.492, 1.438, -7.502], [3.246, 3.009, -6.719], [0.985, 4.317, -6.719], [0.753, 7.327, -6.719], [3.477, 0.001, -6.718], [0.755, 1.304, -6.718], [3.247, 5.621, -6.718], [0.0, 2.877, -5.903], [2.492, 7.194, -5.902], [4.984, -0.0, -5.305], [2.492, 4.316, -5.306], [1.737, 8.506, -4.483], [4.226, 1.568, -4.483], [1.514, 2.876, -4.483], [4.23, 4.189, -4.483], [1.734, 5.884, -4.483], [4.006, 7.192, -4.483], [2.492, 1.439, -3.657], [0.0, 5.755, -3.657], [0.0, 2.878, -3.064], [2.492, 7.194, -3.064], [0.757, 4.445, -2.24], [3.249, 2.75, -2.24], [0.979, 1.439, -2.24], [3.249, 0.128, -2.24], [0.757, 7.066, -2.24], [3.471, 5.755, -2.24], [2.492, 4.316, -1.417], [0.0, 0.0, -1.417], [2.492, 1.439, -0.823], [0.0, 5.755, -0.823], [4.228, 1.311, 0.0], [1.736, 3.006, 0.0], [4.005, 4.316, 0.0], [1.736, 5.627, 0.0], [4.228, 7.322, 0.0], [1.513, 8.633, 0.0], [0.0, 2.878, 0.823], [2.492, 7.194, 0.823], [2.492, 4.316, 1.417], [4.984, 8.633, 1.417], [3.249, 5.884, 2.24], [0.757, 4.188, 2.24], [3.471, 2.878, 2.24], [0.757, 1.567, 2.24], [3.249, 8.505, 2.24], [0.979, 7.194, 2.24], [0.0, 5.755, 3.064], [2.492, 1.439, 3.064], [0.0, 2.878, 3.657], [2.492, 7.194, 3.657], [1.735, 2.75, 4.483], [4.228, 4.444, 4.483], [1.514, 5.756, 4.483], [4.227, 7.067, 4.483], [1.735, 0.128, 4.483], [4.007, 1.439, 4.483], [2.492, 4.317, 5.31], [4.984, 8.634, 5.31], [0.0, 5.756, 5.898], [2.492, 1.44, 5.898], [3.247, 3.006, 6.726], [0.755, 7.322, 6.726], [0.759, 1.311, 6.727], [3.251, 5.627, 6.727], [0.979, 4.32, 6.727], [3.471, 8.636, 6.727], [2.492, 7.195, 7.551], [0.0, 2.879, 7.551], [4.985, 0.002, 8.149], [2.493, 4.318, 8.149], [4.0, 7.195, 8.964], [1.74, 8.503, 8.964], [1.508, 2.878, 8.964], [4.232, 4.186, 8.964], [4.23, 1.574, 8.964], [1.738, 5.89, 8.964], [2.493, 1.441, 9.75], [4.984, 5.758, 9.75], [2.492, 7.197, 10.414], [0.0, 2.881, 10.414], [0.964, 1.399, 11.195], [3.294, 0.139, 11.194], [0.803, 4.456, 11.194], [3.456, 5.716, 11.195], [0.728, 7.102, 11.195], [3.221, 2.786, 11.195], [0.001, 0.002, 12.17], [2.493, 4.319, 12.17], [2.492, 1.441, 12.51], [0.0, 5.758, 12.51], [4.074, 7.223, 13.363], [1.582, 2.907, 13.363], [1.68, 8.553, 13.362], [1.723, 5.815, 13.364], [4.172, 4.237, 13.362], [4.215, 1.499, 13.364], [2.494, 7.196, 14.478], [0.002, 2.879, 14.478], [3.476, 8.329, 15.573], [0.984, 4.012, 15.573], [0.492, 1.464, 15.572], [1.025, 7.483, 15.574], [3.517, 3.166, 15.574], [2.984, 5.781, 15.572], [2.493, 4.318, 16.675], [0.0, 0.002, 16.675], [3.964, 4.656, 17.771], [1.472, 0.339, 17.771], [2.05, 2.877, 17.772], [4.543, 7.193, 17.772], [1.47, 5.423, 17.778], [3.962, 1.106, 17.778], [0.001, 5.757, 18.885], [2.494, 1.44, 18.885], [1.022, 6.856, 19.999], [3.514, 2.54, 19.999], [5.429, 4.32, 19.998], [2.936, 0.004, 19.998], [3.516, 6.09, 19.991], [1.024, 1.773, 19.991], [2.495, 7.194, 21.094], [0.003, 2.878, 21.094]]}}, {"contact_face": "(111)", "contact_strains_percent": [-5.9, -5.9], "area_angstrom2": 43.0, "formula": "Ga40O90Re10", "electron_barrier_eV": 1.77, "hole_barrier_eV": 2.85, "interface_energy_J_per_m2": 0.2, "k_mesh": [6, 4, 1], "largest_force_eV_per_angstrom": 0.086, "relaxation_settled": true, "thickest_mixed_layer_angstrom": 0.0, "contact_atoms": 46, "contact_atoms_over_3.6_angstrom_from_the_semiconductors": 18, "structure_from_the_learned_potential": {"lattice_angstrom": [[4.984, 0.0, 0.0], [0.0, 8.633, 0.0], [-0.005, 2.879, 33.543]], "species": ["O", "O", "O", "O", "O", "O", "Re", "Re", "O", "O", "O", "O", "O", "O", "Ga", "Ga", "Ga", "Ga", "O", "O", "O", "O", "O", "O", "Ga", "Ga", "Ga", "Ga", "O", "O", "O", "O", "O", "O", "Ga", "Ga", "Ga", "Ga", "O", "O", "O", "O", "O", "O", "Ga", "Ga", "Ga", "Ga", "O", "O", "O", "O", "O", "O", "Ga", "Ga", "Ga", "Ga", "O", "O", "O", "O", "O", "O", "Ga", "Ga", "Ga", "Ga", "O", "O", "O", "O", "O", "O", "Ga", "Ga", "Ga", "Ga", "O", "O", "O", "O", "O", "O", "Ga", "Ga", "Ga", "Ga", "O", "O", "O", "O", "O", "O", "Ga", "Ga", "Ga", "Ga", "O", "O", "O", "O", "O", "O", "Ga", "Ga", "Ga", "Ga", "O", "O", "O", "O", "O", "O", "Re", "Re", "O", "O", "O", "O", "O", "O", "Re", "Re", "O", "O", "O", "O", "O", "O", "Re", "Re", "O", "O", "O", "O", "O", "O", "Re", "Re"], "cartesian_positions_angstrom": [[3.96, 1.067, -13.351], [1.468, 5.384, -13.35], [4.579, 7.211, -13.351], [2.087, 2.894, -13.351], [1.441, 0.359, -13.348], [3.933, 4.675, -13.348], [4.985, 0.001, -12.226], [2.493, 4.318, -12.226], [0.728, 1.408, -11.138], [0.856, 7.299, -11.14], [3.22, 5.724, -11.138], [3.349, 2.983, -11.14], [3.404, 8.56, -11.139], [0.912, 4.243, -11.14], [4.984, 5.755, -10.299], [2.492, 1.438, -10.299], [2.492, 7.193, -9.879], [4.985, 2.877, -9.879], [1.708, 2.739, -8.972], [4.201, 7.056, -8.973], [1.52, 5.782, -8.974], [4.249, 4.425, -8.973], [1.758, 0.109, -8.973], [4.012, 1.465, -8.975], [2.492, 4.315, -8.158], [0.0, -0.001, -8.158], [0.0, 5.755, -7.511], [2.493, 1.438, -7.511], [3.477, -0.004, -6.735], [3.25, 3.011, -6.735], [0.757, 7.327, -6.736], [0.984, 4.313, -6.735], [3.244, 5.624, -6.735], [0.753, 1.308, -6.735], [0.0, 2.877, -5.9], [2.492, 7.194, -5.9], [4.984, 0.0, -5.304], [2.492, 4.316, -5.304], [1.738, 8.506, -4.49], [4.226, 1.568, -4.491], [1.514, 2.875, -4.491], [4.23, 4.189, -4.491], [1.734, 5.885, -4.491], [4.006, 7.192, -4.491], [2.492, 1.439, -3.657], [0.0, 5.755, -3.657], [0.0, 2.878, -3.064], [2.492, 7.194, -3.064], [0.757, 4.445, -2.24], [3.249, 2.75, -2.24], [0.979, 1.439, -2.24], [3.249, 0.128, -2.24], [0.757, 7.066, -2.24], [3.471, 5.755, -2.24], [2.492, 4.316, -1.417], [0.0, 0.0, -1.417], [2.492, 1.439, -0.823], [0.0, 5.755, -0.823], [4.228, 1.311, 0.0], [1.736, 3.006, 0.0], [4.005, 4.316, 0.0], [1.736, 5.627, 0.0], [4.228, 7.322, 0.0], [1.513, 8.633, 0.0], [0.0, 2.878, 0.823], [2.492, 7.194, 0.823], [2.492, 4.316, 1.417], [4.984, 8.633, 1.417], [3.249, 5.884, 2.24], [0.757, 4.188, 2.24], [3.471, 2.878, 2.24], [0.757, 1.567, 2.24], [3.249, 8.505, 2.24], [0.979, 7.194, 2.24], [0.0, 5.755, 3.064], [2.492, 1.439, 3.064], [0.0, 2.878, 3.657], [2.492, 7.194, 3.657], [1.733, 2.748, 4.492], [4.23, 4.444, 4.491], [1.514, 5.758, 4.491], [4.225, 7.065, 4.492], [1.738, 0.127, 4.492], [4.007, 1.441, 4.491], [2.492, 4.316, 5.304], [4.984, 8.633, 5.304], [0.0, 5.755, 5.9], [2.492, 1.439, 5.9], [3.244, 3.009, 6.735], [3.476, 8.635, 6.735], [3.249, 5.622, 6.736], [0.984, 4.319, 6.735], [0.757, 1.306, 6.736], [0.752, 7.326, 6.734], [4.984, 2.878, 7.511], [2.492, 7.195, 7.511], [2.492, 4.318, 8.158], [4.984, 0.001, 8.158], [1.52, 2.85, 8.973], [4.25, 4.208, 8.973], [1.758, 8.525, 8.972], [4.012, 7.167, 8.973], [4.201, 1.578, 8.974], [1.708, 5.894, 8.974], [2.492, 1.44, 9.878], [4.984, 5.757, 9.878], [4.985, 2.879, 10.298], [2.493, 7.195, 10.298], [0.727, 7.227, 11.137], [3.349, 5.65, 11.137], [0.856, 1.334, 11.137], [3.219, 2.911, 11.137], [3.402, 0.076, 11.137], [0.91, 4.392, 11.137], [2.493, 4.317, 12.224], [4.985, 0.001, 12.224], [1.463, 3.249, 13.346], [2.083, 5.738, 13.35], [3.954, 7.566, 13.345], [4.576, 1.422, 13.35], [3.927, 3.958, 13.35], [1.435, 8.274, 13.35], [2.493, 7.195, 14.472], [4.985, 2.879, 14.472], [2.703, 8.64, 15.611], [5.195, 4.323, 15.611], [3.641, 6.294, 15.613], [1.149, 1.978, 15.613], [1.144, 6.656, 15.62], [3.636, 2.339, 15.621], [4.985, 5.756, 16.772], [2.492, 1.44, 16.772], [5.191, 7.189, 17.93], [2.699, 2.873, 17.93], [1.133, 4.851, 17.928], [3.625, 0.535, 17.927], [3.632, 5.217, 17.921], [1.14, 0.901, 17.921], [2.49, 4.318, 19.072], [4.982, 0.002, 19.072]]}, "structure_relaxed_in_r2scan": {"lattice_angstrom": [[4.984, 0.0, 0.0], [0.0, 8.633, 0.0], [-0.001, 2.881, 33.507]], "species": ["O", "O", "O", "O", "O", "O", "Re", "Re", "O", "O", "O", "O", "O", "O", "Ga", "Ga", "Ga", "Ga", "O", "O", "O", "O", "O", "O", "Ga", "Ga", "Ga", "Ga", "O", "O", "O", "O", "O", "O", "Ga", "Ga", "Ga", "Ga", "O", "O", "O", "O", "O", "O", "Ga", "Ga", "Ga", "Ga", "O", "O", "O", "O", "O", "O", "Ga", "Ga", "Ga", "Ga", "O", "O", "O", "O", "O", "O", "Ga", "Ga", "Ga", "Ga", "O", "O", "O", "O", "O", "O", "Ga", "Ga", "Ga", "Ga", "O", "O", "O", "O", "O", "O", "Ga", "Ga", "Ga", "Ga", "O", "O", "O", "O", "O", "O", "Ga", "Ga", "Ga", "Ga", "O", "O", "O", "O", "O", "O", "Ga", "Ga", "Ga", "Ga", "O", "O", "O", "O", "O", "O", "Re", "Re", "O", "O", "O", "O", "O", "O", "Re", "Re", "O", "O", "O", "O", "O", "O", "Re", "Re", "O", "O", "O", "O", "O", "O", "Re", "Re"], "cartesian_positions_angstrom": [[3.96, 1.063, -13.325], [1.468, 5.38, -13.324], [4.576, 7.21, -13.32], [2.084, 2.893, -13.32], [1.437, 0.356, -13.321], [3.929, 4.673, -13.321], [4.985, -0.001, -12.212], [2.493, 4.315, -12.212], [0.734, 1.408, -11.109], [0.854, 7.295, -11.108], [3.226, 5.725, -11.108], [3.346, 2.979, -11.108], [3.4, 8.565, -11.11], [0.908, 4.248, -11.109], [4.985, 5.755, -10.29], [2.493, 1.439, -10.29], [2.493, 7.194, -9.882], [4.985, 2.877, -9.882], [1.704, 2.738, -8.947], [4.195, 7.054, -8.947], [1.52, 5.79, -8.946], [4.254, 4.422, -8.948], [1.762, 0.106, -8.948], [4.012, 1.474, -8.946], [2.492, 4.316, -8.159], [-0.0, -0.0, -8.159], [0.0, 5.755, -7.51], [2.492, 1.438, -7.51], [3.477, 0.0, -6.716], [3.245, 3.01, -6.717], [0.753, 7.326, -6.717], [0.985, 4.317, -6.716], [3.247, 5.622, -6.717], [0.754, 1.305, -6.717], [-0.0, 2.877, -5.9], [2.492, 7.194, -5.9], [4.984, -0.0, -5.304], [2.492, 4.316, -5.304], [1.736, 8.505, -4.48], [4.228, 1.568, -4.48], [1.513, 2.877, -4.481], [4.229, 4.188, -4.48], [1.735, 5.884, -4.48], [4.005, 7.193, -4.481], [2.492, 1.439, -3.657], [0.0, 5.755, -3.657], [0.0, 2.878, -3.064], [2.492, 7.194, -3.064], [0.757, 4.445, -2.24], [3.249, 2.75, -2.24], [0.979, 1.439, -2.24], [3.249, 0.128, -2.24], [0.757, 7.066, -2.24], [3.471, 5.755, -2.24], [2.492, 4.316, -1.417], [0.0, 0.0, -1.417], [2.492, 1.439, -0.823], [0.0, 5.755, -0.823], [4.228, 1.311, 0.0], [1.736, 3.006, 0.0], [4.005, 4.316, 0.0], [1.736, 5.627, 0.0], [4.228, 7.322, 0.0], [1.513, 8.633, 0.0], [0.0, 2.878, 0.823], [2.492, 7.194, 0.823], [2.492, 4.316, 1.417], [4.984, 8.633, 1.417], [3.249, 5.884, 2.24], [0.757, 4.188, 2.24], [3.471, 2.878, 2.24], [0.757, 1.567, 2.24], [3.249, 8.505, 2.24], [0.979, 7.194, 2.24], [0.0, 5.755, 3.064], [2.492, 1.439, 3.064], [0.0, 2.878, 3.657], [2.492, 7.194, 3.657], [1.735, 2.748, 4.481], [4.228, 4.445, 4.48], [1.513, 5.756, 4.48], [4.227, 7.065, 4.481], [1.736, 0.128, 4.48], [4.006, 1.439, 4.48], [2.492, 4.316, 5.304], [4.984, 8.633, 5.305], [0.0, 5.755, 5.9], [2.492, 1.438, 5.9], [3.246, 3.011, 6.717], [3.476, 8.631, 6.718], [3.246, 5.622, 6.717], [0.984, 4.314, 6.717], [0.754, 1.307, 6.717], [0.755, 7.327, 6.717], [4.983, 2.877, 7.511], [2.492, 7.193, 7.511], [2.492, 4.316, 8.159], [4.985, -0.0, 8.159], [1.519, 2.843, 8.947], [4.254, 4.211, 8.948], [1.762, 8.528, 8.948], [4.012, 7.161, 8.948], [4.197, 1.577, 8.949], [1.704, 5.894, 8.949], [2.493, 1.44, 9.882], [4.984, 5.756, 9.882], [4.984, 2.878, 10.291], [2.492, 7.194, 10.291], [0.732, 7.225, 11.11], [3.345, 5.655, 11.109], [0.853, 1.338, 11.108], [3.225, 2.909, 11.11], [3.399, 0.069, 11.108], [0.906, 4.386, 11.109], [2.492, 4.318, 12.213], [4.984, 0.001, 12.213], [1.464, 3.254, 13.323], [2.082, 5.739, 13.32], [3.957, 7.57, 13.323], [4.574, 1.422, 13.321], [3.925, 3.959, 13.324], [1.433, 8.275, 13.324], [2.494, 7.195, 14.45], [4.986, 2.878, 14.45], [2.677, 8.633, 15.596], [5.169, 4.316, 15.596], [3.647, 6.31, 15.591], [1.155, 1.993, 15.591], [1.154, 6.634, 15.598], [3.646, 2.317, 15.598], [4.984, 5.756, 16.755], [2.492, 1.44, 16.755], [5.169, 7.196, 17.912], [2.677, 2.879, 17.912], [1.147, 4.874, 17.914], [3.639, 0.558, 17.914], [3.641, 5.205, 17.913], [1.149, 0.889, 17.913], [2.493, 4.319, 19.058], [4.985, 0.002, 19.058]]}}], "notes_on_the_results": {"notes": ["a negative interface energy may mean that the two crystals gain by reacting, or may come from where a free chemical potential was put in its range. The barrier is that of the arrangements found, and another search could give a different one"]}, "run_times": ["structure search with the learned potential PET-MAD, 3 runs (140 to 217 atoms): 563 to 1,079 s each on 16 vCPUs (AMD EPYC).", "r²SCAN relaxation in our DFT code, 2 runs (140 to 150 atoms): 185 to 204 s each on 16 vCPUs (Intel Xeon).", "r²SCAN single point in our DFT code (150 atoms): 666 s on 16 vCPUs (Intel Xeon).", "r²SCAN single point in our DFT code (140 atoms): 154 s on 16 vCPUs (Intel Xeon)."]}